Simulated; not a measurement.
{"material": "amorphous SiO₂/largely crystalline HfO₂ with an oxide layer of 75% Cs and 25% Pb", "family": "dipole layers between amorphous silica and largely crystalline hafnia", "design": {"dopant": "Cs", "codopant": "Pb", "share": 25}, "added_cations_1e14_per_cm2": {"Cs": 5.44, "Pb": 1.81}, "method": "Learned potentials made this structure. NEP89 quenched the two films, and PET-MAD relaxed them, and then, with every mass set to 25 u, melted the middle of the stack at 5000 K, held it at 3200 K for 4.5 ps, cooled it to 1400 K in 9 ps and then to 100 K, and relaxed it. r²SCAN at 500 eV (PAW, Γ point, dipole correction) then relaxed it for up to 12 steps, towards 0.12 eV/Å. Atoms tagged 0 stayed where the potentials put them, and those tagged 2 moved as one body. The undoped stacks' and crystalline oxides' values were calculated beforehand in the DFT code, with the same PAW files. A threshold shift is the vacuum step of a blank, which is the same stack with a layer of HfO₂, less this stack's.", "check_against_measurements": "This method missed its check: for six elements, differences between mean shifts were 0.32 V off, where 0.25 was allowed and predicting no change gives 0.44. That supports a large change's direction, and not its size. The other quantities are unchecked. No measured shift was compared for Cs. No measured shift was compared for Pb.", "limits": "There is no silicon channel, gate metal or fixed charge, and the layer was put at the interface by hand. The potentials have no explicit long-range electrostatics. PET-MAD's energies favour large dipoles more than r²SCAN's do, so it probably exaggerates differences between layers. The slab's free faces can set its gap. The melt's height is fixed by an assumed volume for each oxide, which the added thickness mostly repeats.", "note": "This is one small glass. Its step scatters from glass to glass by 0.6 to 1.2 V, depending on the layer, so only the mean of many is a prediction. A state's shares are as the DFT code divides it among the atoms, and another division would give other shares.", "zero_of_the_shifts": "The blank only adds HfO₂ to HfO₂, which should shift nothing, yet its vacuum step lies 0.26 ± 0.05 V from that of the stack with no layer, for an unknown cause. So the zero of these shifts is unsure by about that much, and those from the blank were mostly more negative than the measured ones.", "threshold_shift_of_all_cells_V": {"mean": -2.036, "standard_error": 0.105, "cells": 127, "mean_from_the_stack_with_no_layer": -1.767}, "r2SCAN": {"vacuum_step_hafnia_less_silica_eV": 0.738, "slab_gap_eV": 2.961, "highest_filled_state_shares": {"Si": 0.0, "O": 0.95, "Hf": 0.04, "Pb": 0.0, "Cs": 0.0}, "lowest_empty_state_shares": {"Si": 0.04, "O": 0.43, "Hf": 0.0, "Pb": 0.53, "Cs": 0.01}, "threshold_shift_V": -2.246, "largest_force_left_eV_per_angstrom": 0.12, "dopants": {"Cs": {"effective_coordination_number": 6.16, "oxygen_bond_angstrom": 3.167, "share_of_its_oxygens_on_Si": 0.64, "share_of_its_oxygens_on_Hf": 0.39}, "Pb": {"effective_coordination_number": 2.5, "oxygen_bond_angstrom": 2.194, "share_of_its_oxygens_on_Si": 0.4, "share_of_its_oxygens_on_Hf": 0.6}}, "Si_O_Si_bridges": 46, "oxygens_on_one_Si": 5, "O_O_bonds": 0}, "structure_from_the_learned_potentials": {"cell_angstrom": [10.5, 10.5, 30.0], "elements": "Si O O O O O O Si O Si O O Si O Si Si O O O O O O O Si O Si Si Si O Si O O Si O Si O O O Si Si O O O O O O Si Si O O O O O O Si Si O O O O O Si Si O O O O Si O Si O Si O Hf Hf O Hf Hf Hf O O Hf Hf O O Hf Hf O Hf O O O O O O O Hf O Hf Hf O O O Hf O O O O O O Hf O O Hf O O O Hf O O O Hf O O O Hf O Hf O O O O O O O Hf Hf O Hf Hf O O O O O Pb O Pb Cs O Cs O Cs Cs O Cs Cs", "tags": "0001010101010001011001101010100111000001011010011110001100101100101111101222212122212212112121222111122122112211111112222221122111212121122121111111111111111", "positions_angstrom": [[4.192, 7.309, 6.138], [10.113, 2.678, 6.814], [5.676, 0.878, 5.016], [2.823, 5.744, 12.767], [7.445, 2.252, 6.521], [3.808, 8.184, 12.304], [2.158, 2.069, 6.292], [5.338, 8.296, 11.659], [2.629, 6.923, 5.91], [9.39, 1.645, 13.752], [1.363, 6.406, 8.238], [2.274, 6.977, 10.506], [7.486, 5.762, 8.472], [6.693, 7.176, 8.359], [5.198, 10.013, 5.835], [8.814, 0.232, 9.602], [8.448, 8.192, 6.271], [7.404, 5.212, 9.985], [8.94, 8.675, 12.381], [10.499, 6.681, 5.87], [5.989, 3.708, 5.148], [2.806, 3.728, 10.933], [10.21, 7.323, 10.408], [3.377, 1.341, 7.088], [1.044, 7.768, 12.638], [1.363, 6.176, 6.61], [0.708, 0.889, 11.333], [5.959, 2.256, 5.898], [6.242, 9.47, 12.397], [1.162, 3.162, 6.974], [6.44, 9.789, 6.856], [7.312, 4.779, 12.378], [0.921, 6.396, 9.787], [10.32, 0.023, 10.186], [8.837, 1.728, 7.118], [5.156, 6.067, 5.778], [8.263, 9.516, 8.674], [6.666, 4.734, 7.518], [5.213, 7.354, 8.976], [8.564, 4.807, 13.374], [4.788, 8.552, 5.232], [5.038, 4.515, 11.807], [5.022, 6.057, 9.9], [4.737, 2.256, 6.998], [7.875, 0.253, 10.916], [1.644, 3.34, 8.529], [6.424, 5.077, 5.924], [7.83, 9.931, 12.332], [8.134, 0.556, 13.473], [3.414, 3.325, 13.574], [9.181, 3.192, 13.293], [8.926, 6.031, 7.788], [8.643, 1.626, 8.726], [3.774, 10.405, 6.504], [3.524, 4.275, 12.334], [6.257, 5.476, 11.232], [4.245, 7.67, 7.735], [7.83, 5.786, 5.423], [5.103, 8.649, 10.05], [1.404, 4.589, 6.287], [9.596, 6.015, 12.725], [9.99, 7.415, 12.04], [8.938, 6.659, 6.278], [8.978, 0.225, 6.506], [0.063, 0.919, 12.832], [2.813, 1.052, 8.585], [0.558, 4.913, 10.266], [1.435, 3.557, 10.113], [0.562, 2.389, 10.771], [2.514, 7.171, 12.1], [6.255, 7.006, 11.885], [8.029, 9.513, 7.064], [3.174, 10.118, 18.683], [9.53, 1.528, 24.558], [4.282, 9.361, 23.457], [0.784, 7.922, 24.981], [6.031, 1.526, 24.558], [9.255, 1.0, 17.263], [9.53, 6.777, 24.557], [4.96, 1.866, 20.049], [2.532, 8.245, 23.164], [7.78, 9.364, 23.46], [2.532, 6.774, 24.554], [4.178, 4.33, 21.367], [0.778, 5.482, 24.923], [0.781, 4.111, 23.455], [9.335, 5.785, 20.86], [7.776, 5.484, 24.93], [2.591, 9.84, 20.606], [5.098, 9.269, 16.268], [7.782, 2.676, 24.984], [0.711, 4.582, 21.264], [6.032, 2.997, 23.168], [4.887, 1.451, 17.036], [7.782, 7.925, 24.984], [4.28, 7.922, 24.983], [7.78, 4.114, 23.458], [6.281, 10.029, 19.223], [6.231, 10.488, 17.263], [3.624, 1.604, 18.585], [7.596, 9.39, 21.294], [2.531, 2.994, 23.163], [4.279, 2.673, 24.982], [5.964, 8.15, 20.312], [7.776, 0.235, 24.932], [9.519, 0.275, 22.973], [9.838, 1.518, 15.312], [9.421, 4.762, 19.205], [0.784, 2.673, 24.982], [2.527, 0.27, 22.972], [2.753, 5.94, 20.859], [0.725, 9.707, 21.35], [7.329, 6.673, 20.593], [1.177, 3.274, 19.475], [4.679, 6.703, 20.844], [9.792, 7.592, 20.204], [6.474, 4.269, 19.021], [0.782, 9.361, 23.456], [9.53, 8.249, 23.169], [6.026, 0.274, 22.972], [0.778, 0.232, 24.925], [4.281, 4.112, 23.455], [2.528, 5.52, 22.971], [7.583, 1.894, 17.74], [2.306, 4.973, 19.258], [6.031, 6.774, 24.557], [6.025, 5.523, 22.971], [5.962, 5.064, 20.771], [9.789, 10.104, 18.616], [5.543, 7.605, 18.497], [4.282, 0.231, 24.928], [2.405, 7.875, 20.282], [6.032, 8.247, 23.169], [4.527, 9.549, 21.279], [9.519, 5.524, 22.972], [8.12, 3.162, 19.331], [9.496, 9.491, 20.444], [9.531, 2.998, 23.169], [2.531, 1.525, 24.555], [6.254, 0.711, 20.899], [4.281, 5.48, 24.927], [2.271, 2.808, 17.817], [7.831, 4.236, 21.315], [10.031, 2.42, 18.573], [8.38, 5.143, 14.9], [2.357, 9.615, 9.37], [2.104, 1.61, 20.148], [3.704, 8.115, 17.5], [1.162, 4.178, 15.438], [2.134, 0.183, 11.332], [5.529, 2.253, 9.935], [7.947, 1.601, 20.579], [0.147, 8.976, 15.226], [3.862, 0.524, 14.047], [8.027, 10.091, 16.497], [5.752, 3.963, 15.792], [8.066, 6.798, 17.292]]}, "structure_after_r2SCAN": {"cell_angstrom": [10.5, 10.5, 30.0], "elements": "Si O O O O O O Si O Si O O Si O Si Si O O O O O O O Si O Si Si Si O Si O O Si O Si O O O Si Si O O O O O O Si Si O O O O O O Si Si O O O O O Si Si O O O O Si O Si O Si O Hf Hf O Hf Hf Hf O O Hf Hf O O Hf Hf O Hf O O O O O O O Hf O Hf Hf O O O Hf O O O O O O Hf O O Hf O O O Hf O O O Hf O O O Hf O Hf O O O O O O O Hf Hf O Hf Hf O O O O O Pb O Pb Cs O Cs O Cs Cs O Cs Cs", "tags": "0001010101010001011001101010100111000001011010011110001100101100101111101222212122212212112121222111122122112211111112222221122111212121122121111111111111111", "positions_angstrom": [[4.192, 7.309, 6.138], [10.113, 2.678, 6.814], [5.676, 0.878, 5.016], [2.818, 5.777, 12.756], [7.445, 2.252, 6.521], [3.766, 8.218, 12.283], [2.158, 2.069, 6.292], [5.3, 8.307, 11.669], [2.629, 6.923, 5.91], [9.375, 1.659, 13.595], [1.363, 6.406, 8.238], [2.25, 6.982, 10.507], [7.486, 5.762, 8.472], [6.693, 7.176, 8.359], [5.198, 10.013, 5.835], [8.807, 0.237, 9.583], [8.448, 8.192, 6.271], [7.399, 5.232, 9.985], [8.907, 8.709, 12.344], [10.499, 6.681, 5.87], [5.989, 3.708, 5.148], [2.769, 3.843, 10.844], [10.213, 7.402, 10.364], [3.377, 1.341, 7.088], [1.014, 7.804, 12.63], [1.363, 6.176, 6.61], [0.707, 0.889, 11.231], [5.959, 2.256, 5.898], [6.219, 9.482, 12.358], [1.162, 3.162, 6.974], [6.44, 9.789, 6.856], [7.277, 4.774, 12.357], [0.894, 6.424, 9.782], [10.334, 0.024, 10.088], [8.837, 1.728, 7.118], [5.156, 6.067, 5.778], [8.263, 9.516, 8.674], [6.666, 4.734, 7.518], [5.213, 7.354, 8.976], [8.596, 4.805, 13.263], [4.788, 8.552, 5.232], [5.004, 4.503, 11.792], [5.014, 6.046, 9.878], [4.737, 2.256, 6.998], [7.86, 0.252, 10.87], [1.644, 3.34, 8.529], [6.424, 5.077, 5.924], [7.792, 9.951, 12.298], [8.064, 0.654, 13.35], [3.278, 3.263, 13.424], [9.216, 3.208, 13.118], [8.926, 6.031, 7.788], [8.643, 1.626, 8.726], [3.774, 10.405, 6.504], [3.464, 4.304, 12.272], [6.223, 5.473, 11.216], [4.245, 7.67, 7.735], [7.83, 5.786, 5.423], [5.082, 8.642, 10.042], [1.404, 4.589, 6.287], [9.569, 6.043, 12.592], [9.973, 7.476, 12.002], [8.938, 6.659, 6.278], [8.978, 0.225, 6.506], [0.02, 0.882, 12.693], [2.813, 1.052, 8.585], [0.479, 4.943, 10.22], [1.385, 3.606, 10.089], [0.554, 2.405, 10.725], [2.48, 7.206, 12.104], [6.186, 6.994, 11.893], [8.029, 9.513, 7.064], [2.638, 9.915, 18.074], [8.894, 1.364, 23.992], [3.646, 9.198, 22.892], [0.148, 7.758, 24.416], [5.395, 1.362, 23.993], [8.913, 0.947, 16.892], [8.894, 6.614, 23.991], [4.468, 1.751, 19.531], [1.896, 8.081, 22.599], [7.144, 9.2, 22.895], [1.896, 6.61, 23.988], [3.513, 4.153, 20.783], [0.142, 5.318, 24.358], [0.145, 3.947, 22.89], [8.658, 5.716, 20.288], [7.14, 5.32, 24.365], [1.974, 9.65, 20.015], [4.811, 9.142, 15.746], [7.146, 2.512, 24.419], [0.096, 4.412, 20.669], [5.396, 2.833, 22.603], [4.453, 1.316, 16.531], [7.146, 7.762, 24.419], [3.644, 7.759, 24.417], [7.144, 3.95, 22.893], [5.719, 9.858, 18.64], [5.882, 10.421, 16.735], [3.18, 1.375, 18.067], [6.941, 9.223, 20.755], [1.895, 2.83, 22.598], [3.643, 2.509, 24.417], [5.31, 7.987, 19.815], [7.14, 0.071, 24.367], [8.883, 0.111, 22.408], [9.813, 1.502, 15.135], [8.618, 4.782, 18.613], [0.148, 2.509, 24.416], [1.891, 0.106, 22.406], [2.103, 5.794, 20.287], [0.132, 9.51, 20.816], [6.669, 6.511, 20.075], [0.759, 3.039, 19.072], [4.028, 6.542, 20.346], [9.066, 7.544, 19.64], [5.836, 4.111, 18.469], [0.146, 9.197, 22.891], [8.894, 8.085, 22.604], [5.39, 0.11, 22.407], [0.142, 0.068, 24.36], [3.645, 3.948, 22.89], [1.892, 5.356, 22.406], [7.165, 1.827, 17.182], [1.706, 4.813, 18.666], [5.395, 6.611, 23.992], [5.389, 5.359, 22.405], [5.302, 4.894, 20.221], [9.445, 10.05, 18.204], [4.855, 7.404, 18.019], [3.646, 0.068, 24.363], [1.754, 7.687, 19.666], [5.396, 8.084, 22.604], [3.901, 9.395, 20.699], [8.883, 5.36, 22.406], [7.525, 3.076, 18.832], [8.877, 9.451, 19.979], [8.895, 2.835, 22.604], [1.895, 1.361, 23.99], [5.704, 0.535, 20.359], [3.645, 5.317, 24.362], [1.788, 2.545, 17.363], [7.191, 4.065, 20.754], [9.533, 2.391, 18.265], [8.491, 5.141, 14.792], [2.306, 9.587, 9.3], [1.651, 1.319, 19.66], [3.255, 8.04, 16.822], [1.051, 4.393, 15.405], [2.137, 0.193, 11.218], [5.302, 1.984, 10.234], [7.409, 1.379, 19.991], [-0.373, 8.257, 15.647], [2.87, 0.507, 14.176], [7.739, 10.012, 16.081], [5.605, 3.724, 15.271], [7.236, 6.64, 16.858]]}, "run_times": ["melt and quench of 2 cells with the learned potential PET-MAD, 64 runs (157 atoms): 2,016 to 4,639 s each on 4 vCPUs (AMD EPYC, Intel Xeon).", "r²SCAN relaxation, 127 runs (157 atoms): 111 to 1,214 s each on 16 vCPUs (AMD EPYC, Intel Xeon).", "HSE06 single point, 4 runs (157 atoms): 427 to 659 s each on 16 vCPUs (AMD EPYC)."]}